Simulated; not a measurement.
{"material": "amorphous Al₀.₈Nb₀.₂O₁.₇ on 4H-SiC", "family": "amorphous insulators on GaN and silicon carbide", "design": {"channel": "4H-SiC", "host": "Al", "guest": "Nb", "share": 0.2, "nitrogen": 0}, "what": "one cell of amorphous Al₀.₈Nb₀.₂O₁.₇", "formula": "Al35Nb9O75", "method": "Quenched from the melt with the learned potential PET-MAD, which also gave the vibrations, and relaxed with its cell in r²SCAN (our DFT code). The gap with vibrations is from one snapshot, so its difference from the gap at rest is noisy. A gap is at Γ. It passes over one filled level for every 20 anions, and up to as many empty ones that are spread over fewer than ten atoms. The number of empty levels that are passed over is 4 in r²SCAN, 4 in HSE06, and in dielectric-dependent PBE0 4 at rest and 3 in the snapshot. So those four gaps may not all end on the same level. With 3 empty levels passed over in each, and the same filled ones, the gaps would be 4.00, 5.11, 6.79 and 6.15 eV. Our DFT code is version 0.2.0, and VASP is version 6.6.1, in our patched build r10. PET-MAD gives forces in two ways, as the gradient of its energy and by a quicker direct prediction, which needn't agree with it. This cell was quenched with the gradient, and the glasses in the method's own check against measurements with the direct forces. The optical permittivity is from r²SCAN in VASP.", "check_against_measurements": {"summary": "Barriers for holes were compared with 18 photoemission values from three groups, mostly of simple oxides on GaN. A change of insulator within one group's values was 0.63 eV off, against 1.03 eV for predicting no change, but among the metal oxides alone it was hardly better than predicting no change. Barriers for electrons failed the same check (1.6 eV off, no better than no change), and oxynitrides, the interface's own dipole and the other properties are unchecked.", "properties": {"barrier for holes": {"bar": "missed, with an error in a change of 0.63 eV, where 0.5 was allowed and predicting no change gives 1.03", "least_change_taken_as_resolved": "0.65 eV"}}, "failed": {"barrier for electrons": "an error in a change of 1.63 eV, against a bar of 0.50 and 1.60 for predicting no change"}}, "known_limit": "Against 12 measured cases on GaN and SiC, ten of this method's conduction edges were within about 0.8 eV, as often high as low. MgO's was about 3 eV too low, and that of an oxide of Al and Ti 1.5 eV too high. So a change in the barrier for electrons between insulators was no better than predicting none.", "caveats": ["By our own rule, a cell is partly crystallised if its cations' strongest Bragg peak is over half a perfect crystal's. Glassy ones have 0.15 to 0.4 of it, and some lie between.", "The hybrid's gaps of these glasses can miss those of real films by about 2 eV either way. Silica's is 9.9 eV against a measured 8.9 (Afanas'ev and Stesmans, 2000), and MgO's barriers on GaN are 2.3 eV for holes and 0.1 for electrons, against a measured 1.2 and 2.8 (Supardan and colleagues, 2019)."], "quench_ps": 13.8, "partly_crystallised": false, "density_g_cm3": 3.164, "optical_permittivity_zz": 2.913, "gap_ev": {"r2scan": 4.077, "hse06": 5.202, "dielectric_dependent_pbe0": 6.881, "dielectric_dependent_pbe0_with_vibrations": 6.154}, "cations": {"Al": {"anions_around": 4.343, "median_bond_angstrom": 1.788}, "Nb": {"anions_around": 5.0, "median_bond_angstrom": 1.895}}, "largest_force_left_ev_angstrom": 0.029, "structure_from_learned_potential": {"lattice_angstrom": [[11.627, 0.0, 0.0], [0.0, 11.627, 0.0], [0.0, 0.0, 11.627]], "sites_fractional": [["O", 0.3443, 0.2784, 0.504], ["O", 0.3748, 0.9312, 0.6561], ["O", 0.7678, 0.6731, 0.6511], ["O", 0.9104, 0.7586, 0.4614], ["Al", 0.5276, 0.6056, 0.0603], ["Al", 0.7499, 0.8105, 0.7227], ["Al", 0.8219, 0.5384, 0.0586], ["Al", 0.1503, 0.3047, 0.0295], ["O", 0.5055, 0.4578, 0.4154], ["O", 0.3233, 0.6388, 0.4675], ["O", 0.26, 0.0269, 0.2128], ["Al", 0.4428, 0.5612, 0.5112], ["Nb", 0.1076, 0.0204, 0.1084], ["O", 0.1, 0.6289, 0.3755], ["Al", 0.9914, 0.6105, 0.9052], ["Al", 0.0679, 0.4846, 0.1548], ["Al", 0.2413, 0.4617, 0.6151], ["O", 0.4869, 0.4076, 0.1252], ["O", 0.988, 0.4533, 0.2911], ["Al", 0.8203, 0.7781, 0.1967], ["O", 0.1893, 0.4475, 0.0763], ["Al", 0.479, 0.4815, 0.2589], ["O", 0.7653, 0.9076, 0.6095], ["Al", 0.3141, 0.1659, 0.1748], ["O", 0.5411, 0.6233, 0.2114], ["O", 0.7229, 0.0329, 0.3429], ["Al", 0.6692, 0.4306, 0.4184], ["O", 0.9487, 0.3012, 0.6773], ["O", 0.9611, 0.5496, 0.5469], ["O", 0.429, 0.9154, 0.8947], ["O", 0.1625, 0.6403, 0.1552], ["O", 0.2977, 0.2745, 0.2732], ["O", 0.1564, 0.869, 0.1028], ["Al", 0.0228, 0.7626, 0.3676], ["O", 0.6494, 0.5148, 0.0139], ["O", 0.3673, 0.7157, 0.7882], ["O", 0.3914, 0.5947, 0.0065], ["O", 0.3495, 0.7904, 0.2714], ["O", 0.9667, 0.7761, 0.2227], ["Al", 0.2258, 0.2881, 0.4033], ["Al", 0.066, 0.7485, 0.1082], ["Al", 0.495, 0.412, 0.724], ["O", 0.6237, 0.0346, 0.9922], ["Nb", 0.9926, 0.875, 0.8488], ["O", 0.8338, 0.8632, 0.8343], ["O", 0.1848, 0.1608, 0.0796], ["O", 0.6465, 0.2737, 0.4144], ["O", 0.4254, 0.3313, 0.8264], ["Al", 0.8333, 0.6421, 0.5124], ["O", 0.7705, 0.8695, 0.0886], ["Al", 0.2681, 0.9135, 0.309], ["Al", 0.7155, 0.1771, 0.3155], ["Nb", 0.6176, 0.8941, 0.0616], ["O", 0.7528, 0.369, 0.8035], ["O", 0.0265, 0.9904, 0.9595], ["O", 0.9921, 0.7599, 0.9758], ["O", 0.8063, 0.3952, 0.1141], ["O", 0.1774, 0.8532, 0.8056], ["Al", 0.6167, 0.6445, 0.6777], ["Al", 0.6801, 0.6213, 0.2778], ["O", 0.9764, 0.5573, 0.0576], ["Nb", 0.7899, 0.3114, 0.6608], ["O", 0.2814, 0.1135, 0.8064], ["Al", 0.4436, 0.3185, 0.998], ["O", 0.9409, 0.0421, 0.4619], ["O", 0.9836, 0.9821, 0.7102], ["O", 0.3914, 0.4802, 0.6313], ["O", 0.1787, 0.5963, 0.6684], ["O", 0.1508, 0.8331, 0.3517], ["Al", 0.4821, 0.7748, 0.8576], ["O", 0.0024, 0.7119, 0.7672], ["O", 0.2007, 0.3544, 0.7144], ["O", 0.5589, 0.9242, 0.2018], ["Al", 0.0553, 0.3519, 0.7723], ["Al", 0.2737, 0.2704, 0.8292], ["O", 0.0981, 0.2146, 0.3967], ["O", 0.3098, 0.9761, 0.4386], ["Al", 0.0263, 0.5922, 0.6784], ["O", 0.5526, 0.8876, 0.456], ["O", 0.7699, 0.4106, 0.5405], ["O", 0.4931, 0.1182, 0.6138], ["O", 0.5791, 0.3301, 0.628], ["O", 0.7762, 0.1485, 0.634], ["Al", 0.0473, 0.4979, 0.4267], ["Al", 0.2487, 0.5772, 0.033], ["O", 0.6529, 0.4514, 0.2629], ["Nb", 0.499, 0.2399, 0.5078], ["Al", 0.6481, 0.3723, 0.1202], ["Al", 0.7052, 0.4946, 0.8706], ["Al", 0.5855, 0.1608, 0.0643], ["O", 0.2959, 0.3049, 0.9762], ["O", 0.5532, 0.6447, 0.5504], ["O", 0.1636, 0.6256, 0.914], ["Nb", 0.264, 0.6659, 0.3219], ["Al", 0.9096, 0.3379, 0.2107], ["O", 0.1053, 0.2749, 0.8874], ["O", 0.1715, 0.4246, 0.4793], ["Al", 0.9857, 0.1352, 0.3505], ["O", 0.4904, 0.1125, 0.4011], ["O", 0.0067, 0.0474, 0.2247], ["O", 0.4371, 0.1734, 0.0862], ["O", 0.0071, 0.4941, 0.7938], ["O", 0.5986, 0.2906, 0.987], ["Al", 0.2209, 0.6936, 0.7892], ["Nb", 0.8727, 0.0224, 0.6008], ["O", 0.8661, 0.2275, 0.3057], ["O", 0.7385, 0.5764, 0.4125], ["O", 0.8271, 0.5784, 0.9079], ["Nb", 0.4474, 0.9912, 0.5094], ["O", 0.6613, 0.2189, 0.1811], ["O", 0.7125, 0.7806, 0.3027], ["Al", 0.6414, 0.9106, 0.3363], ["Nb", 0.3108, 0.9584, 0.7947], ["O", 0.0282, 0.3276, 0.1226], ["O", 0.5582, 0.7491, 0.9925], ["O", 0.7827, 0.636, 0.1646], ["O", 0.59, 0.5285, 0.7734], ["O", 0.3346, 0.536, 0.2644], ["O", 0.607, 0.7719, 0.7648]]}, "structure_after_r2scan": {"lattice_angstrom": [[11.584, 0.042, -0.12], [0.042, 11.695, -0.221], [-0.12, -0.221, 11.551]], "sites_fractional": [["O", 0.3459, 0.2797, 0.5039], ["O", 0.3741, 0.9273, 0.6523], ["O", 0.7694, 0.677, 0.6527], ["O", 0.9143, 0.7631, 0.4697], ["Al", 0.5269, 0.6071, 0.0588], ["Al", 0.7455, 0.8166, 0.7209], ["Al", 0.8217, 0.5362, 0.0604], ["Al", 0.1514, 0.3012, 0.0269], ["O", 0.5047, 0.4589, 0.4137], ["O", 0.3235, 0.6439, 0.4723], ["O", 0.2662, 0.0286, 0.2104], ["Al", 0.4407, 0.5612, 0.5127], ["Nb", 0.1105, 0.0212, 0.1102], ["O", 0.101, 0.6313, 0.3786], ["Al", 0.9888, 0.612, 0.9085], ["Al", 0.0678, 0.4823, 0.1527], ["Al", 0.2414, 0.4606, 0.617], ["O", 0.4873, 0.4034, 0.1236], ["O", 0.9903, 0.4539, 0.2889], ["Al", 0.8196, 0.7766, 0.2023], ["O", 0.1877, 0.4467, 0.0709], ["Al", 0.4786, 0.4825, 0.2567], ["O", 0.7577, 0.9093, 0.6076], ["Al", 0.3187, 0.1656, 0.1724], ["O", 0.541, 0.6225, 0.2117], ["O", 0.7238, 0.0363, 0.3476], ["Al", 0.6677, 0.4338, 0.4189], ["O", 0.9453, 0.3041, 0.6703], ["O", 0.9609, 0.5513, 0.5446], ["O", 0.4273, 0.9161, 0.8933], ["O", 0.1619, 0.6411, 0.1571], ["O", 0.3002, 0.2767, 0.2716], ["O", 0.1578, 0.8688, 0.1182], ["Al", 0.0251, 0.7651, 0.3746], ["O", 0.648, 0.5128, 0.0139], ["O", 0.3675, 0.7113, 0.7876], ["O", 0.3892, 0.59, 0.0076], ["O", 0.3495, 0.7894, 0.273], ["O", 0.9665, 0.7762, 0.2292], ["Al", 0.2277, 0.2902, 0.4011], ["Al", 0.0655, 0.751, 0.1147], ["Al", 0.4936, 0.412, 0.7244], ["O", 0.6301, 0.0306, 0.9896], ["Nb", 0.9899, 0.8712, 0.8484], ["O", 0.8302, 0.8665, 0.8374], ["O", 0.1855, 0.16, 0.0799], ["O", 0.6478, 0.2754, 0.4147], ["O", 0.4227, 0.3359, 0.8262], ["Al", 0.8356, 0.6476, 0.5142], ["O", 0.7719, 0.864, 0.0923], ["Al", 0.2649, 0.9132, 0.3023], ["Al", 0.7186, 0.1783, 0.315], ["Nb", 0.6205, 0.8935, 0.0591], ["O", 0.755, 0.3683, 0.8055], ["O", 0.0326, 0.987, 0.9603], ["O", 0.9916, 0.761, 0.9798], ["O", 0.8071, 0.3943, 0.113], ["O", 0.177, 0.8505, 0.8041], ["Al", 0.6205, 0.6433, 0.6792], ["Al", 0.6801, 0.6226, 0.2804], ["O", 0.9756, 0.5561, 0.0578], ["Nb", 0.7847, 0.3124, 0.6583], ["O", 0.2805, 0.112, 0.7999], ["Al", 0.4446, 0.3154, 0.9947], ["O", 0.945, 0.043, 0.4622], ["O", 0.9782, 0.9746, 0.7101], ["O", 0.3916, 0.4806, 0.6307], ["O", 0.1769, 0.5938, 0.6715], ["O", 0.1539, 0.8326, 0.3567], ["Al", 0.4817, 0.7755, 0.8557], ["O", 0.9975, 0.7109, 0.769], ["O", 0.1992, 0.3546, 0.7117], ["O", 0.5613, 0.9269, 0.199], ["Al", 0.0534, 0.3524, 0.7685], ["Al", 0.271, 0.2694, 0.8255], ["O", 0.1013, 0.2157, 0.3951], ["O", 0.3055, 0.9839, 0.4342], ["Al", 0.0246, 0.5895, 0.6805], ["O", 0.5492, 0.889, 0.4512], ["O", 0.7626, 0.4183, 0.5472], ["O", 0.4917, 0.1193, 0.6121], ["O", 0.5805, 0.3262, 0.632], ["O", 0.7778, 0.1476, 0.6313], ["Al", 0.0499, 0.502, 0.4254], ["Al", 0.2468, 0.5763, 0.0347], ["O", 0.6536, 0.4514, 0.2629], ["Nb", 0.5001, 0.2369, 0.5041], ["Al", 0.6489, 0.37, 0.1192], ["Al", 0.7046, 0.4952, 0.8707], ["Al", 0.588, 0.1578, 0.0607], ["O", 0.297, 0.2959, 0.9752], ["O", 0.5538, 0.6426, 0.5519], ["O", 0.1625, 0.6279, 0.9157], ["Nb", 0.2644, 0.6686, 0.325], ["Al", 0.912, 0.3357, 0.2092], ["O", 0.1052, 0.2744, 0.8811], ["O", 0.1738, 0.4273, 0.4772], ["Al", 0.9864, 0.1357, 0.3534], ["O", 0.4905, 0.1095, 0.3976], ["O", 0.0066, 0.0496, 0.2233], ["O", 0.4402, 0.1684, 0.0839], ["O", 0.0056, 0.4947, 0.7942], ["O", 0.5989, 0.2846, 0.9843], ["Al", 0.2214, 0.6926, 0.7932], ["Nb", 0.8703, 0.0185, 0.5971], ["O", 0.8687, 0.2295, 0.3056], ["O", 0.7398, 0.5791, 0.4141], ["O", 0.8244, 0.5803, 0.9107], ["Nb", 0.4438, 0.9916, 0.5085], ["O", 0.6654, 0.2182, 0.1793], ["O", 0.7122, 0.7829, 0.3069], ["Al", 0.6409, 0.9148, 0.337], ["Nb", 0.3085, 0.9572, 0.7906], ["O", 0.0287, 0.3258, 0.1187], ["O", 0.5561, 0.7465, 0.9917], ["O", 0.7832, 0.6342, 0.1692], ["O", 0.5909, 0.5296, 0.7721], ["O", 0.3346, 0.5373, 0.2645], ["O", 0.606, 0.7741, 0.7654]]}, "run_times": ["r²SCAN and HSE06 on the channel's crystal in our DFT code (8 atoms): 8 s on 16 vCPUs (Intel Xeon).", "melt and quench of the insulator on the channel with PET-MAD, 10 runs (288 atoms): 848 to 2,480 s each on 16 vCPUs (AMD EPYC, Intel Xeon).", "r²SCAN relaxation of the stack in our DFT code, 10 runs (384 atoms): 169 to 578 s each on 16 vCPUs (Intel Xeon).", "melt, quench and vibrations of the glass with PET-MAD, on its energy's gradient, 6 runs (119 atoms): 3,544 to 3,651 s each on 4 vCPUs (AMD EPYC).", "r²SCAN relaxation of the glass in our DFT code, 6 runs (119 atoms): 102 to 471 s each on 16 vCPUs (AMD EPYC, Intel Xeon).", "levels of the glass in our DFT code, once with HSE06 and twice with dielectric-dependent PBE0, 6 runs (119 atoms): 171 to 263 s each on 16 vCPUs (AMD EPYC)."]}